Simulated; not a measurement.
{"formula": "Mn2O3", "space_group": "Pbca", "property": "relaxed structure and ground state", "method": {"name": "r²SCAN+rVV10", "program": "dft", "in_general": "The crystal is relaxed with density functional theory in a plane-wave PAW code, using r²SCAN+rVV10, with spin. That is r²SCAN, a meta-GGA functional, with the nonlocal rVV10 term for dispersion forces. DFT starts from a learned potential's guess (PET-MAD or PET-OMat) where that lies near the starting structure, and from the starting structure too where the guess goes far. A few collinear magnetic orders are tried wherever a moment survives, and the relaxation keeps the starting symmetry unless such an order lowers it. All this is at 0 K, for perfectly ordered crystals, without zero-point energy, spin–orbit coupling or a Hubbard U."}, "structure": {"cell": {"a": 9.355, "b": 9.423, "c": 9.354}, "sites": [["Mn", "4a", 0, 0, 0], ["Mn", "4b", 0, 0, 0.5], ["Mn", "8c", 0.0101, 0.2463, 0.2171], ["Mn", "8c", 0.2152, 0.0019, 0.7535], ["Mn", "8c", 0.2445, 0.7158, 0.0057], ["O", "8c", 0.0761, 0.6227, 0.1493], ["O", "8c", 0.0842, 0.1268, 0.8598], ["O", "8c", 0.1219, 0.6468, 0.4197], ["O", "8c", 0.1403, 0.1492, 0.593], ["O", "8c", 0.1436, 0.5816, 0.8788], ["O", "8c", 0.1532, 0.0876, 0.138]], "relaxed_in": "r²SCAN+rVV10", "starting_structure": "a measured one from the Crystallography Open Database", "before_relaxation": {"space_group": "Pbca", "cell": {"a": 9.405, "b": 9.423, "c": 9.416}, "sites": [["Mn", "4a", 0, 0, 0], ["Mn", "4b", 0, 0, 0.5], ["Mn", "8c", 0.0059, 0.2475, 0.2152], ["Mn", "8c", 0.2147, 0.0013, 0.753], ["Mn", "8c", 0.2456, 0.7149, 0.0046], ["O", "8c", 0.0805, 0.6276, 0.1492], ["O", "8c", 0.0851, 0.1299, 0.8557], ["O", "8c", 0.1241, 0.6469, 0.4196], ["O", "8c", 0.1343, 0.1471, 0.5869], ["O", "8c", 0.1443, 0.5824, 0.8745], ["O", "8c", 0.1503, 0.0847, 0.133]]}}, "values": {"volume_Å3_per_atom": 10.31, "density_g_per_cm3": 5.09, "formation_energy_eV_per_atom": -2.126, "cohesive_energy_eV_per_atom": 5.22, "band_gap_eV": 0.52, "least_direct_gap_eV": 0.52, "magnetic_order": "antiferromagnetic", "net_spin_moment_μB_per_formula_unit": 0.0, "largest_atomic_spin_moment_μB": 3.31}, "measured": ["Measured at an unlisted temperature: a = 9.405 Å, b = 9.423 Å and c = 9.416 Å (Geller, Acta Crystallographica B, 1971; COD 9007520). The relaxed volume is 1.2% smaller. In the measured cell, the relaxed fractional coordinates put every atom within 0.09 Å of its measured place."], "notes_on_the_results": {"notes": ["Relaxed Mn₂O₃: space group Pbca, 80 atoms in the primitive cell, 10.31 Å³ per atom, 5.09 g/cm³", "Neighbours: Mn1 and Mn2 have 6 O at 1.92 to 2.11 Å [MnO₆ octahedron, uneven bonds, angles 83 to 97°]. Mn3 and Mn4 have 6 O at 1.84 to 2.34 Å. Mn5 has 6 O (4 at 1.86 to 1.98 and 2 at 2.25 to 2.27 Å). O1, O2, O3 and O5 have 4 Mn (3 at 1.89 to 2.01 and 1 at 2.25 to 2.34 Å). O4 and O6 have 4 Mn at 1.84 to 2.16 Å. The shortest Mn–Mn distance is 3.04 Å.", "Formation energy: −2.126 eV per atom, from antiferromagnetic δ-Mn (space group Im-3m, lower in r²SCAN+rVV10 than its usual form) and O₂ molecules.", "Cohesive energy: 5.22 eV per atom, from free atoms. The elements' own are Mn 3.46, O 2.85.", "Magnetism: antiferromagnetic, with no net moment. Spins are opposed in all of the Mn3–Mn5 pairs at 3.04 Å and in none of the Mn1–Mn4 pairs at 3.06 Å. The moments within atomic spheres, whose radii are about 0.4 of each atom's shortest bond and so grow with it, are Mn1 ±3.31, Mn2 ±3.24, Mn3 ±3.27, Mn4 ±3.13, Mn5 ±3.17, O1 ±0.05, O2 ±0.05, O3 ±0.05, O4 ±0.08, O6 ±0.07 μB.", "This is the lowest state found from 46 collinear starts. On the structure relaxed from parallel spins, rougher runs with fewer k-points give the states these energies in meV per Mn, by the share of pairs that are opposed: parallel, 0; none of Mn2–Mn5 at 3.07 Å, none of Mn1–Mn4 at 3.07 Å, none of Mn3–Mn5 at 3.08 Å, all of Mn3–Mn4 at 3.09 Å, none of Mn2–Mn4 at 3.55 Å, none of Mn1–Mn4 at 3.59 Å and all of Mn2–Mn5 at 3.59 Å, +2.0; this order (none of Mn2–Mn5 at 3.07 Å, none of Mn1–Mn4 at 3.07 Å, all of Mn3–Mn5 at 3.08 Å, none of Mn3–Mn4 at 3.09 Å, all of Mn2–Mn4 at 3.55 Å, all of Mn1–Mn4 at 3.59 Å and all of Mn2–Mn5 at 3.59 Å), +2.4; all of Mn2–Mn5 at 3.07 Å, none of Mn1–Mn4 at 3.07 Å, all of Mn3–Mn5 at 3.08 Å, none of Mn3–Mn4 at 3.09 Å, all of Mn2–Mn4 at 3.55 Å, none of Mn1–Mn4 at 3.59 Å and none of Mn2–Mn5 at 3.59 Å, +5.7. With each relaxed and with the full k-points, this state lies 10.4 meV per Mn below parallel spins. The list leaves out further states, from +3.6 up. In the list, the state at 0 is a metal.", "This order ends lower than in the list, after a relaxation that shifts atoms by up to 0.09 Å.", "Band gap (r²SCAN+rVV10): 0.52 eV, direct, at Γ. The valence bands are as high at the zone-boundary point k = (0.5, 0, 0), to within 0.01 eV. Here k is in the reciprocal axes of the conventional cell."]}, "run_times": {"this_calculation": ["The learned potential PET-OMat, first guess at the structure, which DFT may not use (80 atoms): 12 s on 4 vCPUs (Intel Xeon).", "r²SCAN+rVV10 single point, 58 runs (spin-polarised): from 25 s (80 atoms, 3×3×3 k-mesh, light settings) to 2.2 min (160 atoms, 18 k-points, light settings) on 16 vCPUs, summing to 51 min.", "r²SCAN+rVV10 relaxation, 12 runs (80 atoms, spin-polarised): from 2.2 min (3×3×3 k-mesh, 11 steps) to 8.4 min (54 k-points, 13 steps) on 16 vCPUs, summing to 53 min.", "r²SCAN+rVV10 single point with band energies, 2 runs (80 atoms, 54 k-points, spin-polarised): 74 s (bands at 10 k-points) and 6.8 min (bands at 47 k-points) on 16 vCPUs.", "Together these used 30 vCPU-hours."]}}